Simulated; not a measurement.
{"series": "Capture at the (-1/-2) level of In on a cation's site, in several hosts", "what_changes": "the host", "about": "These values are gathered from the members' own records, and the series may have further members that aren't given here. A pair of members is compared in the methods that have both. The methods disagree on it if two put it in opposite orders, each by more than any stated margin, and it's otherwise too close to tell if one is within that margin. Signs are counted likewise. A percentage is null where the mean size is within the margin. Agreement between methods doesn't show that they're right.", "quantities": [{"quantity": "the level above the valence band, in eV", "methods_and_checks": ["DFT, in supercells of 120 to 224 sites, with the screened hybrid HSE06, r²SCAN with 1/ε∞ of exact exchange (DD-r²SCAN), the middle-range hybrid HISS and plain r²SCAN. Each has its own band edges and its own curves, along the line between the two charges' minima. A small v is a vacancy. HSE06's levels passed their lab check, missing 55 measured ones, mostly in Si, Ge and GaN, by 0.13 eV on average (10% of the gap), while HISS's and r²SCAN's failed it. HSE06's differences within a host missed by 0.14 eV, nearly their own mean size, its only three in oxides were about 0.4 eV too shallow, and no gate oxide or silicon nitride was checked."], "members": [{"member": "In_Hf in polar orthorhombic HfO₂", "note": "-2 is never the stable charge. Its own record has further notes. It's outside the gap in r²SCAN.", "HSE06": 6.04, "DD-r²SCAN": 6.58, "HISS": 6.9, "r²SCAN": 5.18}, {"member": "In_Al in α-Al₂O₃", "note": "-1 is never the stable charge.", "HSE06": 7.37, "DD-r²SCAN": 8.67, "HISS": 8.21, "r²SCAN": 6.63}], "agreement": {"margin": 0.03, "all methods": {"on_each_member's_sign": {"agree": 2, "disagree": 0}, "on_each_pair's_order": {"agree": 1, "disagree": 0}}, "DD-r²SCAN against HSE06": {"on_each_member's_sign": {"agree": 2, "disagree": 0}, "on_each_pair's_order": {"agree": 1, "disagree": 0}, "mean_difference": 0.92, "mean_absolute_difference_as_percent_of_the_mean_size": 13.7, "mean_absolute_difference_in_changes_between_members_as_percent_of_their_mean_size": 57.1}, "HISS against HSE06": {"on_each_member's_sign": {"agree": 2, "disagree": 0}, "on_each_pair's_order": {"agree": 1, "disagree": 0}, "mean_difference": 0.85, "mean_absolute_difference_as_percent_of_the_mean_size": 12.7, "mean_absolute_difference_in_changes_between_members_as_percent_of_their_mean_size": 1.5}, "r²SCAN against HSE06": {"on_each_member's_sign": {"agree": 2, "disagree": 0}, "on_each_pair's_order": {"agree": 1, "disagree": 0}, "mean_difference": -0.8, "mean_absolute_difference_as_percent_of_the_mean_size": 11.9, "mean_absolute_difference_in_changes_between_members_as_percent_of_their_mean_size": 9.0}}}, {"quantity": "the mean of the two charges' relaxation energies, in eV", "methods_and_checks": ["DFT, in supercells of 120 to 224 sites, with the screened hybrid HSE06, r²SCAN with 1/ε∞ of exact exchange (DD-r²SCAN), the middle-range hybrid HISS and plain r²SCAN. Each has its own band edges and its own curves, along the line between the two charges' minima. A small v is a vacancy. These missed their lab check: 20 in HSE06, mostly in GaN, were too large by 0.17 eV on average (53% of their mean), as an offset and not a factor, though changes within a host were good to 28%."], "members": [{"member": "In_Hf in polar orthorhombic HfO₂", "note": "-2 is never the stable charge. Its own record has further notes. HSE06's, DD-r²SCAN's, HISS's and r²SCAN's rest on an extended curve.", "HSE06": 1.03, "DD-r²SCAN": 1.15, "HISS": 1.24}, {"member": "In_Al in α-Al₂O₃", "note": "-1 is never the stable charge.", "HSE06": 1.37, "DD-r²SCAN": 1.5, "HISS": 1.54, "r²SCAN": 1.28}]}, {"quantity": "the classical barrier to capturing an electron, in eV, where the level is in the gap and the curves give one under 2.5", "methods_and_checks": ["DFT, in supercells of 120 to 224 sites, with the screened hybrid HSE06, r²SCAN with 1/ε∞ of exact exchange (DD-r²SCAN), the middle-range hybrid HISS and plain r²SCAN. Each has its own band edges and its own curves, along the line between the two charges' minima. A small v is a vacancy. These missed their lab check: half of 16 in HSE06 were 0.12 to 2.3 eV where the measured activation energy is under 0.09, so a high one doesn't show that the real capture is slow."], "members": [{"member": "In_Hf in polar orthorhombic HfO₂", "note": "-2 is never the stable charge. Its own record has further notes. HSE06's, DD-r²SCAN's and HISS's rest on an extended curve."}, {"member": "In_Al in α-Al₂O₃", "note": "-1 is never the stable charge.", "HSE06": 0.07, "DD-r²SCAN": 0.0, "HISS": 0.01}]}]}